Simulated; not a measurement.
{"formula": "CdSb2F8", "space_group": "C2/m", "property": "spin–orbit splittings at the band edges", "method": {"name": "r²SCAN with spin–orbit coupling", "program": "dft", "known_error": "In our tests on 11 semiconductors with no atom heavier than tellurium, r²SCAN's split-off energies were typically 5% under the measured ones (in Carrier and Wei, arXiv:cond-mat/0403409), while its gaps are usually too narrow, and its spin splittings have had only one test against measurement (Sakano et al., arXiv:1205.3005)."}, "notes": ["The bands, and so the gap, were made self-consistent with spin–orbit coupling, with no atom moved.", "The crystal has an inversion, which with time reversal keeps every level twofold, so no band's spins are split.", "Coordinates of k are in the reciprocal axes of the conventional cell.", "The remaining notes are on the crystal's structure and ground state.", "The gap of a halide in r²SCAN+rVV10 is typically 25 to 35% too narrow, by our tests."], "values": {"r²SCAN_gap_without_the_coupling_eV": 4.55, "r²SCAN_gap_with_the_coupling_eV": 4.53, "valence_top_at": "near k = (0.19, 0.4, −0.25)", "conduction_bottom_at": "near k = (0, 0.5, 0)", "valence_spin_splitting_meV": 0, "valence_spin_splitting_coefficient_α_eV_Å": 0, "conduction_spin_splitting_meV": 0, "conduction_spin_splitting_coefficient_α_eV_Å": 0}, "structure": {"cell": {"a": 9.566, "b": 7.117, "c": 5.14, "beta": 107.09}, "sites": [["Cd", "2a", 0, 0, 0], ["Sb", "4i", 0.3381, 0, 0.6808], ["F", "4i", 0.1358, 0, 0.7032], ["F", "4i", 0.3892, 0, 0.0824], ["F", "8j", 0.1569, 0.2077, 0.2398]], "relaxed_in": "r²SCAN+rVV10", "starting_structure": "a calculated one from the Alexandria database"}, "ground_state": {"method": "r²SCAN+rVV10", "program": "dft", "energy_above_hull_meV_per_atom": 24, "magnetic_order": "none"}, "notes_on_the_results": {"notes": ["Without the coupling, neither edge is a threefold level that lies clear of the other bands, so no split-off energy is given."]}, "run_times": {"this_property": ["r²SCAN single point, 2 runs (11 atoms): 9 s (256 k-points) and 12 s (60 k-points) on 4 vCPUs (Intel Xeon).", "r²SCAN single point with band energies, 3 runs (11 atoms, 60 k-points): from 6 s (bands at 38 k-points) to 9 s (bands at 119 k-points) on 4 vCPUs, summing to 22 s.", "r²SCAN+SOC single point with band energies (11 atoms, 60 k-points, with a search for the band edges over many further k-points): 11 s on 16 vCPUs (AMD EPYC).", "Together these used 5.8 vCPU-minutes."]}}